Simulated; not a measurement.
{"title": "The residual resistivity of TiN (rock salt) with F on sites of N, 2.9 for each 100 of all its sites, which is 6% of its N sites", "composition, at.%": {"Ti": 50.0, "N": 47.1, "F": 2.9}, "the perfect crystal": "TiN (rock salt), Fm-3m (225)", "series": ["The residual resistivity of TiN (rock salt) with F on sites of N", "The residual resistivity of TiN (rock salt) with defects, about 3 for each 100 of all the crystal's sites", "The residual resistivity of nitrides with F on sites of N, about 3 for each 100 of all the crystal's sites"], "method": "The Kubo–Greenwood formula, summed by our own script on the levels and velocities of plane-wave PAW DFT in VASP 6.6.1, in r²SCAN, PBEsol and LDA, all on structures that PBEsol relaxed at 520 eV on 2×2×2 k-points. Each method has one self-consistent run on each cell, on 8 other inequivalent k-points, at 400 eV, with a Gaussian smearing of 0.1 eV and the PBE PAW datasets N, F and Ti_pv. The runs have no spin, and no moments were tried. A periodic cell conducts perfectly by itself, so each one's conductivity, as a mean over directions, was summed with an added scattering rate η of 0.1 to 0.5 eV (a Lorentzian's half width), and fitted to 1/(ρ + aη) + cη. The result is the cells' mean ρ, and the extrapolation is our own. The atoms are at rest, so it leaves out phonons, as well as grain boundaries, surfaces, spin–orbit coupling and localisation beyond the cell.", "structures found by": "Three supercells of different shapes each had 104 Ti and 104 N sites. In each, 6 random N atoms were replaced by F. Each cell was shaken and relaxed on the learned potential PET-MAD, and PBEsol then relaxed its atoms and its cell. The disorder is frozen in, and wasn't annealed. We didn't calculate whether the crystal would hold so much, or would hold it in this form, so a real film may instead have other defects, clusters or a second phase.", "our tests": "We compared about 680 of our results with about 3 defects for each 100 sites, in PBEsol, with the dilute limit by another method and program, which they needn't match exactly. In hosts with ample carriers, about 530 defects with no spin gave a median of 0.99 times that limit, with four fifths between 0.78 and 1.22 times, and all between 0.3 and 2.5. Another 70 weak scatterers, whose limit is under 5 µΩ·cm, gave 0.8 to 2.3 times, and 34 that were run with spin 0.2 to 1.9. In semimetals and other hosts with few carriers, 46 gave 0.1 to 3.3 times. That leaves out the cases that we call unresolved and ten whose guests lay in another place, and no larger amount was compared. The functionals share these errors, so their spread is no bound on them.", "lab check": "This method narrowly passed its lab check on crystals. r²SCAN (or PBEsol, for three with moments) was off by a factor of 1.32 on average, where our limit for passing is 1.35, against the measured residual resistivities of 21 crystals with 2 to 26% of vacancies or solutes. It gave 0.6 to 1.3 times the measured value, but 3.5 times for one nitride whose perfect crystal is unstable. It put in the right order all ten pairs that differ only in amount, and whose measured values differ by over 20%. None had interstitials or exchanged atoms, and none was of NiAl, TiN, Ru, Mo, Rh or Ir.", "results": {"r²SCAN": {"the residual resistivity, in µΩ·cm": 34.3, "the same from each cell alone, µΩ·cm": [36.7, 35.9, 30.5], "the same from η of 0.2 to 0.6 eV, µΩ·cm": 36.0, "the same for the perfect crystal, which should give zero, µΩ·cm": 0.2, "states at the Fermi level, per eV and atom": 0.4, "the perfect crystal's states there": 0.41}, "PBEsol": {"the residual resistivity, in µΩ·cm": 34.9, "the same from each cell alone, µΩ·cm": [37.4, 36.2, 31.2], "the same from η of 0.2 to 0.6 eV, µΩ·cm": 36.6, "the same for the perfect crystal, which should give zero, µΩ·cm": 0.2, "states at the Fermi level, per eV and atom": 0.41, "the perfect crystal's states there": 0.42}, "LDA": {"the residual resistivity, in µΩ·cm": 35.1, "the same from each cell alone, µΩ·cm": [37.5, 36.4, 31.3], "the same from η of 0.2 to 0.6 eV, µΩ·cm": 36.7, "the same for the perfect crystal, which should give zero, µΩ·cm": 0.2, "states at the Fermi level, per eV and atom": 0.41, "the perfect crystal's states there": 0.42}}, "the methods' range, as % of their mean": 2, "the resistivity over the number of defects for each 100 of all the sites, µΩ·cm": {"r²SCAN": 12, "PBEsol": 12, "LDA": 12}, "each element's rough share of the states at the Fermi level within the atoms' spheres, in r²SCAN, %": {"Ti": 90, "N": 9, "F": 0}, "the relaxed cells, in PBEsol": {"density, g/cm³": 5.46, "the perfect crystal's density, g/cm³": 5.51, "swelling over the perfect crystal with as many sites, % by volume (unsure by 0.5 points or more)": 1.4, "the largest principal strain of any cell against the perfect crystal, at equal volumes, % (unsure by up to 2 points)": 0.1, "rms move of the atoms from their sites, Å": 0.08, "shortest and typical distance from an atom of the first element to the nearest of the second, Å": {"F–F": [2.75, 4.5], "F–N": [2.87, 2.94], "F–Ti": [2.13, 2.25], "N–N": [2.89, 2.96], "N–Ti": [1.92, 2.09], "Ti–Ti": [2.74, 2.86]}}, "the first cell": {"vectors, Å": [[6.34, -8.455, 6.344], [-10.576, -6.348, 0.0], [4.226, -6.34, -10.571]], "atoms, Å": [["N", -2.16, -16.92, -4.22], ["N", -2.13, -8.47, -8.46], ["N", 6.34, -14.8, -2.11], ["N", 8.45, -12.69, -2.15], ["N", 0.01, -16.9, -2.16], ["N", 2.14, -10.57, -6.35], ["N", 4.22, -8.46, -6.35], ["N", -4.22, -12.68, -6.34], ["N", 2.1, -12.65, -4.27], ["N", 4.24, -10.57, -4.23], ["N", -4.27, -14.81, -4.23], ["N", 2.09, -14.81, -2.14], ["N", 4.21, -12.68, -2.11], ["N", 6.33, -10.56, -2.11], ["N", -2.1, -14.8, -2.13], ["N", -4.21, -8.52, -6.3], ["N", 4.22, -14.74, 0.0], ["N", 6.39, -12.68, 0.01], ["N", -2.13, -16.94, 0.02], ["N", 0.0, -8.47, -6.34], ["N", 2.11, -6.32, -6.33], ["N", -6.4, -10.58, -6.33], ["N", -2.11, -12.69, -4.25], ["N", -0.04, -10.54, -4.25], ["N", 2.12, -8.48, -4.23], ["N", 4.2, -6.32, -4.26], ["N", -4.19, -10.57, -4.24], ["N", 0.02, -12.71, -2.12], ["N", 2.12, -10.59, -2.08], ["N", 4.22, -8.43, -2.09], ["N", -4.26, -12.69, -2.09], ["N", 0.01, -14.77, 0.04], ["N", 4.22, -10.62, 0.0], ["N", -4.25, -14.78, 0.01], ["N", -4.22, -6.33, -4.23], ["N", 4.18, -12.68, 2.11], ["N", 6.35, -10.58, 2.12], ["N", -2.13, -14.77, 2.11], ["N", -2.12, -8.47, -4.24], ["N", 0.0, -6.33, -4.23], ["N", -6.36, -8.47, -4.23], ["N", -2.12, -10.57, -2.07], ["N", 0.0, -8.45, -2.11], ["N", 2.12, -6.32, -2.12], ["N", -6.37, -10.59, -2.11], ["N", -2.12, -12.68, 0.0], ["N", 0.01, -10.58, 0.0], ["N", 2.12, -8.41, 0.01], ["N", -4.25, -10.58, 0.0], ["N", 0.02, -12.68, 2.11], ["N", 2.11, -10.58, 2.09], ["N", 4.22, -8.43, 2.1], ["N", -4.26, -12.7, 2.1], ["N", -6.35, -6.34, -2.12], ["N", 2.11, -12.69, 4.26], ["N", 4.23, -10.58, 4.24], ["N", -4.23, -14.82, 4.22], ["N", -4.23, -8.46, -2.11], ["N", -2.12, -6.34, -2.11], ["N", 0.02, -4.23, -2.13], ["N", -8.46, -8.48, -2.13], ["N", -2.12, -8.44, -0.01], ["N", -0.04, -6.35, 0.0], ["N", 2.13, -4.24, 0.04], ["N", -6.34, -8.43, 0.0], ["N", -2.12, -10.58, 2.08], ["N", 0.0, -8.45, 2.11], ["N", 2.13, -6.34, 2.1], ["N", -6.35, -10.6, 2.09], ["N", -2.13, -12.66, 4.26], ["N", -0.03, -10.56, 4.24], ["N", 2.12, -8.46, 4.23], ["N", 4.22, -6.34, 4.26], ["N", 0.02, -16.9, -6.3], ["N", -6.36, -4.23, -0.03], ["N", 6.37, -16.9, -4.23], ["N", 8.44, -14.81, -4.23], ["N", -0.01, -19.07, -4.23], ["N", -4.21, -6.35, 0.0], ["N", -2.11, -4.23, 0.0], ["N", -0.02, -2.11, 0.0], ["N", -8.46, -6.38, 0.0], ["N", -4.23, -8.46, 2.08], ["N", -2.12, -6.34, 2.11], ["N", 0.0, -4.23, 2.12], ["N", -4.24, -14.81, -8.46], ["N", 2.1, -14.82, -6.31], ["N", 4.23, -12.68, -6.34], ["N", 6.32, -10.57, -6.35], ["N", -2.1, -14.84, -6.31], ["N", 4.26, -14.79, -4.24], ["N", 6.34, -12.68, -4.23], ["N", -2.12, -12.67, -8.43], ["N", -0.02, -10.56, -8.45], ["N", 2.12, -8.46, -8.46], ["N", 4.23, -6.36, -8.45], ["N", -4.22, -10.56, -8.48], ["N", -0.01, -12.69, -6.33], ["F", 0.07, -14.89, -4.23], ["F", -2.1, -10.58, -6.35], ["F", 2.07, -12.68, 0.0], ["F", 2.11, -4.22, -4.21], ["F", 4.25, -6.34, 0.01], ["F", 2.03, -16.84, -4.23], ["Ti", 6.32, -12.68, -6.35], ["Ti", 2.09, -19.23, -4.23], ["Ti", 4.41, -16.9, -4.22], ["Ti", 6.33, -14.77, -4.23], ["Ti", 8.44, -12.71, -4.23], ["Ti", -0.02, -12.64, -8.44], ["Ti", 2.12, -10.57, -8.47], ["Ti", 4.24, -8.47, -8.46], ["Ti", -2.12, -16.88, -6.34], ["Ti", 0.02, -14.81, -6.54], ["Ti", 2.12, -12.72, -6.34], ["Ti", 4.2, -10.56, -6.35], ["Ti", -0.2, -17.1, -4.23], ["Ti", 2.29, -14.64, -4.23], ["Ti", 4.25, -12.67, -4.23], ["Ti", 6.36, -10.6, -4.23], ["Ti", 0.02, -19.03, -2.12], ["Ti", 2.11, -16.92, -1.93], ["Ti", 4.2, -14.8, -2.12], ["Ti", 6.32, -12.68, -2.11], ["Ti", -4.23, -12.68, -8.43], ["Ti", -2.13, -10.55, -8.65], ["Ti", -0.01, -8.47, -8.43], ["Ti", 2.12, -6.37, -8.46], ["Ti", -4.25, -14.81, -6.36], ["Ti", -2.1, -12.89, -6.33], ["Ti", 0.19, -10.58, -6.36], ["Ti", 2.11, -8.43, -6.38], ["Ti", 4.2, -6.35, -6.32], ["Ti", -2.33, -14.8, -4.21], ["Ti", -0.04, -12.48, -4.25], ["Ti", 2.12, -10.55, -4.21], ["Ti", 4.27, -8.47, -4.23], ["Ti", -2.12, -16.89, -2.11], ["Ti", 0.03, -14.79, -1.92], ["Ti", 2.1, -12.7, -2.3], ["Ti", 4.2, -10.57, -2.12], ["Ti", -0.04, -16.93, 0.01], ["Ti", 2.11, -14.96, 0.0], ["Ti", 4.4, -12.68, -0.01], ["Ti", 6.37, -10.57, 0.01], ["Ti", -4.4, -10.58, -6.37], ["Ti", -2.08, -8.28, -6.35], ["Ti", 0.02, -6.34, -6.34], ["Ti", 2.12, -4.23, -6.53], ["Ti", -4.21, -12.67, -4.24], ["Ti", -2.16, -10.56, -4.03], ["Ti", -0.04, -8.49, -4.24], ["Ti", 2.09, -6.53, -4.23], ["Ti", -4.27, -14.8, -2.08], ["Ti", -2.11, -12.72, -2.15], ["Ti", 0.03, -10.58, -2.09], ["Ti", 2.12, -8.43, -2.1], ["Ti", 4.2, -6.32, -2.31], ["Ti", -2.14, -14.83, -0.02], ["Ti", -0.2, -12.66, 0.0], ["Ti", 2.1, -10.38, 0.01], ["Ti", 4.24, -8.64, 0.0], ["Ti", -2.13, -16.72, 2.12], ["Ti", 0.03, -14.79, 2.1], ["Ti", 2.13, -12.69, 2.3], ["Ti", 4.21, -10.56, 2.13], ["Ti", -6.17, -10.56, -4.21], ["Ti", -4.22, -8.44, -4.23], ["Ti", -2.14, -6.35, -4.21], ["Ti", -0.18, -4.22, -4.22], ["Ti", -4.27, -10.58, -2.09], ["Ti", -2.11, -8.43, -2.12], ["Ti", 0.01, -6.31, -2.14], ["Ti", 2.13, -4.24, -1.92], ["Ti", -4.05, -12.68, 0.0], ["Ti", -2.13, -10.53, 0.0], ["Ti", -0.02, -8.47, 0.0], ["Ti", 1.93, -6.37, 0.0], ["Ti", -4.28, -14.79, 2.11], ["Ti", -2.12, -12.72, 2.15], ["Ti", 0.03, -10.58, 2.11], ["Ti", 2.12, -8.43, 2.13], ["Ti", 4.21, -6.34, 2.31], ["Ti", -2.12, -14.8, 4.23], ["Ti", -0.04, -12.66, 4.26], ["Ti", 2.1, -10.56, 4.2], ["Ti", 4.24, -8.49, 4.22], ["Ti", -6.36, -8.48, -2.14], ["Ti", -4.25, -6.35, -2.11], ["Ti", -2.1, -4.23, -2.11], ["Ti", 0.02, -2.14, -2.13], ["Ti", -6.33, -10.39, -0.01], ["Ti", -4.21, -8.45, 0.02], ["Ti", -2.1, -6.35, 0.0], ["Ti", -0.02, -4.22, 0.0], ["Ti", -4.27, -10.61, 2.11], ["Ti", -2.1, -8.43, 2.11], ["Ti", 0.01, -6.32, 2.13], ["Ti", 2.13, -4.25, 2.1], ["Ti", -4.21, -12.68, 4.22], ["Ti", -2.12, -10.56, 4.04], ["Ti", -0.02, -8.48, 4.21], ["Ti", -8.49, -8.43, 0.0], ["Ti", -6.32, -6.38, 0.0], ["Ti", -4.21, -4.25, -0.02], ["Ti", -2.13, -2.11, 0.01], ["Ti", 10.54, -14.79, -4.23], ["Ti", -6.37, -8.46, 2.13]]}, "run_times": ["relaxations with the learned potential PET-MAD, and not DFT, 4 runs (208 atoms): 26 to 31 s each on 4 vCPUs (AMD EPYC).", "PBEsol relaxation, in VASP, 4 runs (208 atoms): 1,105 to 3,787 s each on 32 vCPUs (AMD EPYC, Intel Xeon).", "r²SCAN single point with optical matrix elements, in VASP, 6 runs (208 atoms): 2,061 to 3,090 s each on 32 vCPUs (AMD EPYC, Intel Xeon).", "PBEsol single point with optical matrix elements, in VASP, 6 runs (208 atoms): 1,514 to 2,740 s each on 32 vCPUs (AMD EPYC, Intel Xeon).", "LDA single point with optical matrix elements, in VASP, 6 runs (208 atoms): 1,536 to 2,765 s each on 32 vCPUs (AMD EPYC, Intel Xeon)."]}